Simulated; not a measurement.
{"formula": "YMn2O6", "space_group": "P-31m", "property": "band gap", "method": {"name": "HSE06, without phonons or spin–orbit coupling", "program": "The DFT code, with its own PAW data", "known_error": "In our tests on 44 magnetic insulators of 3d metals, HSE06 missed the measured gap, mostly an edge of absorption, by 0.7 eV on average, and was usually too wide."}, "notes": ["HSE06 can hold up moments and open a false gap in a compound that is really a metal, as many with one d electron or a mixed valence are.", "The remaining notes are on the crystal's structure and ground state.", "r²SCAN+U can choose the wrong magnetic order, or give one to a crystal that really has none."], "caution": "Some of these results are doubtful; see the notes after them.", "values": {"band_gap_eV": 0.46, "gap_type": null, "least_direct_gap_eV": null, "sizes_of_the_largest_moments_within_atomic_spheres_μB": {"Mn": 2.67, "O": 0.6}}, "structure": {"cell": {"a": 4.913, "c": 4.858}, "sites": [["Y", "1a", 0, 0, 0], ["Mn", "2d", "1/3", "2/3", 0.5], ["O", "6k", 0.3668, 0, 0.2858]], "relaxed_in": "r²SCAN+U (U = 1.7 eV on Mn)", "starting_structure": "a calculated one from the Alexandria database"}, "ground_state": {"method": "r²SCAN+U", "program": "dft", "energy_above_hull_meV_per_atom": 76, "band_gap_eV": 0.0, "magnetic_order": "ferromagnetic"}, "notes_on_the_results": {"notes": ["By itself the majority spin has a gap of 0.46 eV, and the minority spin one of 4.36.", "The band edges were sought over the whole zone, but the least direct gap wasn't.", "HSE06's state is the lowest that the DFT code found in a search among other orbitals, spin states and valences, in the ground state's cell and magnetic order.", "It lies 12 meV per atom below the state that HSE06 reaches without a search, which has no gap.", "Atoms of O whose moments are alike in size in r²SCAN+U, at about 0.13 μB, have from 0.02 to 0.60 μB in it.", "Its electrons have less symmetry than the structure, which wasn't relaxed in that state.", "A distortion would probably widen the gap.", "The search can miss a lower state, and doesn't try orders of the charges or orbitals that need a larger cell.", "The gap is from a k-mesh of 150 points, and changes by under 1% on one of 392.", "HSE06's run for the gap ends with other moments than the ground state's: the moment on one O goes from 0.13 to 0.60 μB and some moments are opposed to the others.", "The remaining notes are on the crystal's structure and ground state.", "The crystal comes out as a metal with its U, which suits insulators: a U favours moments, and an order of charges or orbitals that would open a gap can be missed."]}, "run_times": {"this_property": ["HSE06 single point (9 atoms, 150 k-points, spin-polarised): 1.8 min on 16 vCPUs (Intel Xeon).", "HSE06 search for a lower state of the electrons (9 atoms, 150 k-points, spin-polarised): 16 min on 16 vCPUs (Intel Xeon).", "HSE06 single point with a search for the band edges (9 atoms, 150 k-points, spin-polarised): 66 s on 16 vCPUs (Intel Xeon).", "HSE06 single point with a search for the band edges, on a denser k-mesh (9 atoms, 392 k-points, spin-polarised): 3.7 min on 16 vCPUs (Intel Xeon).", "Together these used 5.9 vCPU-hours."]}}